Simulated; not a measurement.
{"formula": "La2TiO5", "space_group": "Pnma", "property": "vacancy", "of": {"defect": "O vacancy", "site": ["O", "4c", 0.2618, 0.25, 0.3758], "charge": 0}, "method": {"name": "r²SCAN supercell, relaxed in a fixed cell", "program": "dft", "known_error": "In 25 pure metals the vacancy's energy was 0.3 eV from the measured one on average and up to 1.1 eV off, and O's in twelve oxides 0.8 eV and up to 1.9; no alloy or metallic compound was checked, and of magnetic compounds only two oxides, whose O vacancies were 0.3 and 0.9 eV too high."}, "notes": ["It is in a supercell of 96 atoms that repeats every 11.0 Å.", "In the compound the chemical potential of O is at most its element's, and wherever it is lower, the vacancy costs less by as much.", "Only the neutral defect was calculated, though in a crystal with a gap a charged one may cost less.", "An element's sites are numbered in the order in which the structure lists them.", "The remaining notes are on the crystal's structure and ground state.", "In a wide-gap oxide of Ti, V, Nb, Ta, Mo or W, the gap in r²SCAN is typically 0 to 15% below the measured edge of absorption, by our tests."], "structure": {"cell": {"a": 11.038, "b": 3.929, "c": 11.431}, "sites": [["La", "4c", 0.096, 0.25, 0.2157], ["La", "4c", 0.1364, 0.25, 0.5608], ["Ti", "4c", 0.1935, 0.25, 0.8722], ["O", "4c", 0.0385, 0.25, 0.8299], ["O", "4c", 0.2264, 0.25, 0.0337], ["O", "4c", 0.2618, 0.25, 0.3758], ["O", "4c", 0.2811, 0.25, 0.7298], ["O", "4c", 0.4915, 0.25, 0.102]], "relaxed_in": "r²SCAN", "starting_structure": "a measured one from the Crystallography Open Database"}, "values": {"formation_energy_with_its_atom_put_in_its_element_eV": 5.84, "the_same_with_no_atom_moved_eV": 6.15, "element_as": "O₂ molecules", "change_of_net_moment_muB": 0.0}, "ground_state": {"method": "r²SCAN", "program": "dft", "energy_above_hull_meV_per_atom": 0, "magnetic_order": "none"}, "notes_on_the_results": {"notes": ["Of the sites that DFT relaxed, the cheapest is O3.", "Relaxing moves the nearest atoms: 2 Ti by 0.14 Å outwards on average.", "The crystal's gap in r²SCAN is 3.84 eV, and the vacancy leaves 2.0 electrons in it, about 3.0 eV above the valence band.", "A learned potential (PET-OMat) gave DFT its first guesses, and found no other low minimum by pushing the atoms around this vacancy. Also relaxed: O2, 0.63 eV higher (its largest move is O's 0.18 Å and its highest filled level lies about 3.2 eV above the valence band); O5, 1.13 eV higher (its largest move is La's 0.10 Å and its highest filled level lies about 3.6 eV above the valence band). Further sites were relaxed only with that potential, which puts O4 and O1 higher, though it can misrank them."]}, "run_times": {"this_property": ["The learned potential PET-OMat, relaxations of a supercell with a vacancy (95 atoms, 5 defect positions): 69 s on 16 vCPUs (AMD EPYC).", "r²SCAN relaxation in a fixed cell, 4 runs (4 k-points): from 36 s (96 atoms, 5 steps) to 80 s (95 atoms, 10 steps) on 16 vCPUs (AMD EPYC), summing to 3.7 min.", "r²SCAN single point, 11 runs: from 12 s (32 atoms, 81 k-points) to 1.9 min (95 atoms, 4 k-points, spin-polarised) on 16 vCPUs (AMD EPYC), summing to 9.7 min.", "r²SCAN single point (32 atoms, 12 k-points): 18 s on 4 vCPUs (Intel Xeon 6975P-C).", "Together these used 3.9 vCPU-hours.", "Its runs, timed or not, include those on the perfect crystal, but not any shared ones behind its element's energy."]}}